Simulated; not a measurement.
{"formula": "Rb4I3Br", "space_group": "Cmmm", "property": "orbital make-up of the electronic states", "method": {"name": "r²SCAN+rVV10, with Löwdin's projections of the states", "program": "our DFT code", "known_error": "In our tests on 61 crystals, our DFT code and VASP agreed within 0.05 eV on a centre and 1 point on a share nine times in ten, but another choice of orbitals often changes a share by 10 to 60% of itself, and typically moves a centre by 0.1 eV, or by 0.3 for an early metal's d and 0.7 for a metal's p."}, "notes": ["Our DFT code projects the states on free atoms' orbitals, made orthogonal by Löwdin's method, and our own script averages over energy, so counts and shares are approximate.", "A shell's centre is the mean energy of the middle 80% of its filled states, over all its element's atoms, and its marks are the means around their 10% and 90% points. Its count includes its share of the bonds, so a formally empty shell has one too.", "Energies are from the valence-band top, and states are counted down to −17 eV. A shell may have gaps between its marks, so its centre is a mean and needn't be a level. Weight in a distant band can pull a mark far out, and the centre too.", "The shares of the highest filled and the lowest empty state are means over any states that are degenerate with them. Those within 0.3 eV can differ, since a flatter band nearby can outweigh that state.", "These states are calculated without spin–orbit coupling, which would split Br 4p, I 5p and Rb 4p.", "The remaining notes are on the crystal's structure and ground state.", "The gap of a halide in r²SCAN+rVV10 is typically 25 to 35% too narrow, by our tests.", "With spin–orbit coupling a gap in r²SCAN+rVV10 is usually too narrow, so it needn't be nearer the real one than the gap without."], "caution": "Some of these results are doubtful; see the notes after them.", "structure": {"cell": {"a": 10.177, "b": 14.387, "c": 5.085}, "sites": [["Rb", "4g", 0.2383, 0, 0], ["Rb", "4j", 0, 0.2438, 0.5], ["I", "2c", 0.5, 0, 0.5], ["I", "4e", 0.25, 0.25, 0], ["Br", "2d", 0, 0, 0.5]], "relaxed_in": "r²SCAN+rVV10", "starting_structure": "a calculated one from the Alexandria database"}, "values": {"filled_shells": {"Rb 4p": {"electrons_per_atom": 6.0, "centre_eV": -9.39, "lower_mark_eV": -9.5, "upper_mark_eV": -9.2}, "I 5p": {"electrons_per_atom": 5.7, "centre_eV": -0.48, "lower_mark_eV": -0.9, "upper_mark_eV": -0.2}, "Br 4p": {"electrons_per_atom": 5.8, "centre_eV": -0.94, "lower_mark_eV": -1.1, "upper_mark_eV": -0.6}}, "shares_within_0.3_eV_of_the_valence_band_top_percent": {"I 5p": 97, "Br 4p": 2, "the rest": 2}, "shares_within_0.3_eV_of_the_conduction_band_bottom_percent": {"I 5p": 2, "the rest": 98}, "shares_of_the_highest_filled_state_percent": {"I 5p": 97, "Br 4p": 2, "the rest": 1}, "shares_of_the_lowest_empty_state_percent": {"the rest": 100}}, "ground_state": {"method": "r²SCAN+rVV10", "program": "our DFT code", "energy_above_hull_meV_per_atom": 7, "magnetic_order": "none"}, "notes_on_the_results": {"notes": ["The highest energy at which Rb 4p holds most of the states is −9.10 eV, and the next band begins 7.80 eV above that.", "The rest of the states lies in shells that aren't named, such as most elements' outer s, or in no orbital, as between the atoms. At the conduction-band bottom it is so large that the named shells are a poor description. Most metals' empty p shells aren't projected on, so their neighbours' counts and shares take in part of that weight."]}, "run_times": {"this_property": ["Our DFT code, r²SCAN+rVV10 single point with density of states (8 atoms, 45 k-points, 539-point k-mesh for the density of states): 18 s on 16 vCPUs (Intel Xeon)."]}}